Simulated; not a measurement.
{"series": "Ions by the loss of X from Zr(NMe2)X, in the gas", "what_changes": "the ligand X", "about": "These values are gathered from the members' own records, and the series may have further members that aren't given here. A pair of members is compared in the methods that have both. The methods disagree on it if two put it in opposite orders, each by more than any stated margin, and it's otherwise too close to tell if one is within that margin. Signs are counted likewise. A percentage is null where the mean size is within the margin. Agreement between methods doesn't show that they're right.", "quantities": [{"quantity": "the threshold at 0 K of dissociative attachment, with the electron on what is lost, in eV", "methods_and_checks": ["A threshold is the least energy that an electron has to bring for the parts at rest, with no barrier or resonance calculated, and a negative one means that the step gives out energy. Single points in PySCF, in a triple-zeta basis with diffuse functions (quadruple zeta for CCSD(T)), on ωB97X-D3(BJ) structures, with a shared spin–orbit shift and, unless the value is vertical, zero-point energy. A member may never have been made. Each ion has the lowest form that any start reached. Other isomers weren't searched for, and may lie lower. Thresholds of attachment aren't checked against measurements."], "members": [{"member": "e⁻ + ZrCp(NMe2) → Zr(NMe2) + Cp⁻ (X = Cp)", "note": "The methods disagree on the spin of Zr(NMe2): the quartet is lower in r²SCAN-D4, by up to 0.06 eV. The relaxed Zr(NMe2) is taken as the doublet in every method.", "ωB97M-V": 2.59, "PBE0-D3(BJ)": 2.84, "r²SCAN-D4": 2.79, "B2GP-PLYP-D3(BJ)": 2.73, "CCSD(T)": 2.59}, {"member": "e⁻ + ZrF(NMe2) → Zr(NMe2) + F⁻ (X = F)", "note": "The methods disagree on the spin of ZrF(NMe2): the singlet is lower in ωB97M-V, by up to 0.04 eV. The relaxed ZrF(NMe2) is taken as the triplet in every method. The methods disagree on the spin of Zr(NMe2): the quartet is lower in r²SCAN-D4, by up to 0.06 eV. The relaxed Zr(NMe2) is taken as the doublet in every method.", "ωB97M-V": 3.27, "PBE0-D3(BJ)": 3.54, "r²SCAN-D4": 3.64, "B2GP-PLYP-D3(BJ)": 3.32, "CCSD(T)": 3.2}, {"member": "e⁻ + ZrCl(NMe2) → Zr(NMe2) + Cl⁻ (X = Cl)", "note": "The methods disagree on the spin of ZrCl(NMe2): the singlet is lower in ωB97M-V, by up to 0.02 eV. The relaxed ZrCl(NMe2) is taken as the triplet in every method. The methods disagree on the spin of Zr(NMe2): the quartet is lower in r²SCAN-D4, by up to 0.06 eV. The relaxed Zr(NMe2) is taken as the doublet in every method.", "ωB97M-V": 1.59, "PBE0-D3(BJ)": 1.89, "r²SCAN-D4": 1.93, "B2GP-PLYP-D3(BJ)": 1.76, "CCSD(T)": 1.56}, {"member": "e⁻ + Zr(NH2)(NMe2) → Zr(NMe2) + NH2⁻ (X = NH2, amido)", "note": "The methods disagree on the spin of Zr(NH2)(NMe2): the triplet is lower in PBE0-D3(BJ) and r²SCAN-D4, by up to 0.04 eV. The relaxed Zr(NH2)(NMe2) is taken as the singlet in every method. The methods disagree on the spin of Zr(NMe2): the quartet is lower in r²SCAN-D4, by up to 0.06 eV. The relaxed Zr(NMe2) is taken as the doublet in every method. Its own record has more doubts.", "ωB97M-V": 3.58, "PBE0-D3(BJ)": 3.79, "r²SCAN-D4": 3.78, "B2GP-PLYP-D3(BJ)": 3.6, "CCSD(T)": 3.48}, {"member": "e⁻ + Zr(NMe2)2 → Zr(NMe2) + NMe2⁻ (X = NMe2, dimethylamido)", "note": "The methods disagree on the spin of Zr(NMe2)2: the triplet is lower in r²SCAN-D4, by up to 0.03 eV. The relaxed Zr(NMe2)2 is taken as the singlet in every method. The methods disagree on the spin of Zr(NMe2): the quartet is lower in r²SCAN-D4, by up to 0.06 eV. The relaxed Zr(NMe2) is taken as the doublet in every method. Its own record has more doubts.", "ωB97M-V": 3.29, "PBE0-D3(BJ)": 3.47, "r²SCAN-D4": 3.43, "B2GP-PLYP-D3(BJ)": 3.4, "CCSD(T)": 3.33}, {"member": "e⁻ + Zr(NMe2)(OH) → Zr(NMe2) + OH⁻ (X = OH, hydroxo)", "note": "The methods disagree on the spin of Zr(NMe2)(OH): the triplet is lower in PBE0-D3(BJ) and r²SCAN-D4, by up to 0.05 eV. The relaxed Zr(NMe2)(OH) is taken as the singlet in every method. The methods disagree on the spin of Zr(NMe2): the quartet is lower in r²SCAN-D4, by up to 0.06 eV. The relaxed Zr(NMe2) is taken as the doublet in every method. Its own record has more doubts.", "ωB97M-V": 3.73, "PBE0-D3(BJ)": 3.87, "r²SCAN-D4": 3.89, "B2GP-PLYP-D3(BJ)": 3.71, "CCSD(T)": 3.62}], "agreement": {"margin": 0.05, "all methods": {"on_each_member's_sign": {"agree": 6, "disagree": 0}, "on_each_pair's_order": {"agree": 14, "disagree": 1}}, "PBE0-D3(BJ) against ωB97M-V": {"on_each_member's_sign": {"agree": 6, "disagree": 0}, "on_each_pair's_order": {"agree": 14, "disagree": 0, "too_close_to_tell": 1}, "mean_difference": 0.225, "mean_absolute_difference_as_percent_of_the_mean_size": 7.5, "mean_absolute_difference_in_changes_between_members_as_percent_of_their_mean_size": 8.1}, "r²SCAN-D4 against ωB97M-V": {"on_each_member's_sign": {"agree": 6, "disagree": 0}, "on_each_pair's_order": {"agree": 14, "disagree": 0, "too_close_to_tell": 1}, "mean_difference": 0.235, "mean_absolute_difference_as_percent_of_the_mean_size": 7.8, "mean_absolute_difference_in_changes_between_members_as_percent_of_their_mean_size": 12.3}, "B2GP-PLYP-D3(BJ) against ωB97M-V": {"on_each_member's_sign": {"agree": 6, "disagree": 0}, "on_each_pair's_order": {"agree": 14, "disagree": 0, "too_close_to_tell": 1}, "mean_difference": 0.0783, "mean_absolute_difference_as_percent_of_the_mean_size": 2.8, "mean_absolute_difference_in_changes_between_members_as_percent_of_their_mean_size": 10.0}, "CCSD(T) against ωB97M-V": {"on_each_member's_sign": {"agree": 6, "disagree": 0}, "on_each_pair's_order": {"agree": 14, "disagree": 0, "too_close_to_tell": 1}, "mean_difference": -0.045, "mean_absolute_difference_as_percent_of_the_mean_size": 1.9, "mean_absolute_difference_in_changes_between_members_as_percent_of_their_mean_size": 8.0}}}, {"quantity": "the threshold at 0 K of dissociative ionisation, in eV", "methods_and_checks": ["A threshold is the least energy that an electron has to bring for the parts at rest, with no barrier or resonance calculated, and a negative one means that the step gives out energy. Single points in PySCF, in a triple-zeta basis with diffuse functions (quadruple zeta for CCSD(T)), on ωB97X-D3(BJ) structures, with a shared spin–orbit shift and, unless the value is vertical, zero-point energy. A member may never have been made. Each ion has the lowest form that any start reached. Other isomers weren't searched for, and may lie lower. The check that follows covers only the members that are marked as within it. On 16 measured thresholds of dissociative ionisation (of halomethanes, three hydrides and three carbonyls), ωB97M-V is off by a mean of 0.25 eV (2.1%), which passes the limit of 3% that was set beforehand, as do its trends."], "members": [{"member": "e⁻ + ZrCp(NMe2) → Zr(NMe2)⁺ (rearranged) + Cp + 2 e⁻ (X = Cp)", "note": "Zr(NMe2)⁺ has 1 new Zr–C contact at a bonding distance (2.59 Å) and 1 new Zr–H contact at a bonding distance (2.32 Å). So this value isn't comparable with an intact ion's.", "ωB97M-V": 10.11, "PBE0-D3(BJ)": 10.07, "r²SCAN-D4": 9.97, "B2GP-PLYP-D3(BJ)": 10.22, "CCSD(T)": 10.28}, {"member": "e⁻ + ZrF(NMe2) → Zr(NMe2)⁺ (rearranged) + F + 2 e⁻ (X = F)", "note": "Zr(NMe2)⁺ has 1 new Zr–C contact at a bonding distance (2.59 Å) and 1 new Zr–H contact at a bonding distance (2.32 Å). So this value isn't comparable with an intact ion's. The methods disagree on the spin of ZrF(NMe2): the singlet is lower in ωB97M-V, by up to 0.04 eV. The relaxed ZrF(NMe2) is taken as the triplet in every method.", "ωB97M-V": 12.34, "PBE0-D3(BJ)": 12.26, "r²SCAN-D4": 12.41, "B2GP-PLYP-D3(BJ)": 12.33, "CCSD(T)": 12.42}, {"member": "e⁻ + ZrCl(NMe2) → Zr(NMe2)⁺ (rearranged) + Cl + 2 e⁻ (X = Cl)", "note": "Zr(NMe2)⁺ has 1 new Zr–C contact at a bonding distance (2.59 Å) and 1 new Zr–H contact at a bonding distance (2.32 Å). So this value isn't comparable with an intact ion's. The methods disagree on the spin of ZrCl(NMe2): the singlet is lower in ωB97M-V, by up to 0.02 eV. The relaxed ZrCl(NMe2) is taken as the triplet in every method.", "ωB97M-V": 10.92, "PBE0-D3(BJ)": 10.91, "r²SCAN-D4": 10.99, "B2GP-PLYP-D3(BJ)": 10.92, "CCSD(T)": 10.95}, {"member": "e⁻ + Zr(NH2)(NMe2) → Zr(NMe2)⁺ (rearranged) + NH2 + 2 e⁻ (X = NH2, amido)", "note": "Zr(NMe2)⁺ has 1 new Zr–C contact at a bonding distance (2.59 Å) and 1 new Zr–H contact at a bonding distance (2.32 Å). So this value isn't comparable with an intact ion's. The methods disagree on the spin of Zr(NH2)(NMe2): the triplet is lower in PBE0-D3(BJ) and r²SCAN-D4, by up to 0.04 eV. The relaxed Zr(NH2)(NMe2) is taken as the singlet in every method. In ωB97M-V, Zr(NH2)(NMe2) is a mixture of spins (⟨S²⟩ is 0.56, against 0.00 for a pure singlet), and no energy is corrected for that.", "ωB97M-V": 9.99, "PBE0-D3(BJ)": 9.83, "r²SCAN-D4": 9.79, "B2GP-PLYP-D3(BJ)": 9.9, "CCSD(T)": 10.08}, {"member": "e⁻ + Zr(NMe2)2 → Zr(NMe2)⁺ (rearranged) + NMe2 + 2 e⁻ (X = NMe2, dimethylamido)", "note": "Zr(NMe2)⁺ has 1 new Zr–C contact at a bonding distance (2.59 Å) and 1 new Zr–H contact at a bonding distance (2.32 Å). So this value isn't comparable with an intact ion's. The methods disagree on the spin of Zr(NMe2)2: the triplet is lower in r²SCAN-D4, by up to 0.03 eV. The relaxed Zr(NMe2)2 is taken as the singlet in every method. In ωB97M-V, Zr(NMe2)2 is a mixture of spins (⟨S²⟩ is 0.52, against 0.00 for a pure singlet), and no energy is corrected for that.", "ωB97M-V": 9.49, "PBE0-D3(BJ)": 9.36, "r²SCAN-D4": 9.32, "B2GP-PLYP-D3(BJ)": 9.52, "CCSD(T)": 9.71}, {"member": "e⁻ + Zr(NMe2)(OH) → Zr(NMe2)⁺ (rearranged) + OH + 2 e⁻ (X = OH, hydroxo)", "note": "Zr(NMe2)⁺ has 1 new Zr–C contact at a bonding distance (2.59 Å) and 1 new Zr–H contact at a bonding distance (2.32 Å). So this value isn't comparable with an intact ion's. The methods disagree on the spin of Zr(NMe2)(OH): the triplet is lower in PBE0-D3(BJ) and r²SCAN-D4, by up to 0.05 eV. The relaxed Zr(NMe2)(OH) is taken as the singlet in every method. In ωB97M-V, Zr(NMe2)(OH) is a mixture of spins (⟨S²⟩ is 0.56, against 0.00 for a pure singlet), and no energy is corrected for that.", "ωB97M-V": 11.17, "PBE0-D3(BJ)": 10.94, "r²SCAN-D4": 10.98, "B2GP-PLYP-D3(BJ)": 11.1, "CCSD(T)": 11.28}], "agreement": {"margin": 0.05, "all methods": {"on_each_member's_sign": {"agree": 6, "disagree": 0}, "on_each_pair's_order": {"agree": 14, "disagree": 0, "too_close_to_tell": 1}}, "PBE0-D3(BJ) against ωB97M-V": {"on_each_member's_sign": {"agree": 6, "disagree": 0}, "on_each_pair's_order": {"agree": 14, "disagree": 0, "too_close_to_tell": 1}, "mean_difference": -0.108, "mean_absolute_difference_as_percent_of_the_mean_size": 1.0, "mean_absolute_difference_in_changes_between_members_as_percent_of_their_mean_size": 8.1}, "r²SCAN-D4 against ωB97M-V": {"on_each_member's_sign": {"agree": 6, "disagree": 0}, "on_each_pair's_order": {"agree": 14, "disagree": 0, "too_close_to_tell": 1}, "mean_difference": -0.0933, "mean_absolute_difference_as_percent_of_the_mean_size": 1.3, "mean_absolute_difference_in_changes_between_members_as_percent_of_their_mean_size": 11.6}, "B2GP-PLYP-D3(BJ) against ωB97M-V": {"on_each_member's_sign": {"agree": 6, "disagree": 0}, "on_each_pair's_order": {"agree": 15, "disagree": 0}, "mean_difference": -0.005, "mean_absolute_difference_as_percent_of_the_mean_size": 0.5, "mean_absolute_difference_in_changes_between_members_as_percent_of_their_mean_size": 7.0}, "CCSD(T) against ωB97M-V": {"on_each_member's_sign": {"agree": 6, "disagree": 0}, "on_each_pair's_order": {"agree": 15, "disagree": 0}, "mean_difference": 0.117, "mean_absolute_difference_as_percent_of_the_mean_size": 1.1, "mean_absolute_difference_in_changes_between_members_as_percent_of_their_mean_size": 6.7}}}, {"quantity": "the threshold at 0 K of dissociative attachment, with the electron on what remains, in eV", "methods_and_checks": ["A threshold is the least energy that an electron has to bring for the parts at rest, with no barrier or resonance calculated, and a negative one means that the step gives out energy. Single points in PySCF, in a triple-zeta basis with diffuse functions (quadruple zeta for CCSD(T)), on ωB97X-D3(BJ) structures, with a shared spin–orbit shift and, unless the value is vertical, zero-point energy. A member may never have been made. Each ion has the lowest form that any start reached. Other isomers weren't searched for, and may lie lower. Thresholds of attachment aren't checked against measurements."], "members": [{"member": "e⁻ + ZrCp(NMe2) → Zr(NMe2)⁻ + Cp (X = Cp)", "note": "In the reference determinant of B2GP-PLYP-D3(BJ), Zr(NMe2)⁻ is a mixture of spins (⟨S²⟩ is 2.20, against 2.00 for a pure triplet), which makes B2GP-PLYP-D3(BJ) less sure.", "ωB97M-V": 3.95, "PBE0-D3(BJ)": 4.01, "r²SCAN-D4": 3.9, "B2GP-PLYP-D3(BJ)": 4.24, "CCSD(T)": 3.99}, {"member": "e⁻ + ZrF(NMe2) → Zr(NMe2)⁻ + F (X = F)", "note": "The methods disagree on the spin of ZrF(NMe2): the singlet is lower in ωB97M-V, by up to 0.04 eV. The relaxed ZrF(NMe2) is taken as the triplet in every method. In the reference determinant of B2GP-PLYP-D3(BJ), Zr(NMe2)⁻ is a mixture of spins (⟨S²⟩ is 2.20, against 2.00 for a pure triplet), which makes B2GP-PLYP-D3(BJ) less sure.", "ωB97M-V": 6.18, "PBE0-D3(BJ)": 6.19, "r²SCAN-D4": 6.34, "B2GP-PLYP-D3(BJ)": 6.34, "CCSD(T)": 6.13}, {"member": "e⁻ + ZrCl(NMe2) → Zr(NMe2)⁻ + Cl (X = Cl)", "note": "The methods disagree on the spin of ZrCl(NMe2): the singlet is lower in ωB97M-V, by up to 0.02 eV. The relaxed ZrCl(NMe2) is taken as the triplet in every method. In the reference determinant of B2GP-PLYP-D3(BJ), Zr(NMe2)⁻ is a mixture of spins (⟨S²⟩ is 2.20, against 2.00 for a pure triplet), which makes B2GP-PLYP-D3(BJ) less sure.", "ωB97M-V": 4.75, "PBE0-D3(BJ)": 4.85, "r²SCAN-D4": 4.92, "B2GP-PLYP-D3(BJ)": 4.94, "CCSD(T)": 4.66}, {"member": "e⁻ + Zr(NH2)(NMe2) → Zr(NMe2)⁻ + NH2 (X = NH2, amido)", "note": "The methods disagree on the spin of Zr(NH2)(NMe2): the triplet is lower in PBE0-D3(BJ) and r²SCAN-D4, by up to 0.04 eV. The relaxed Zr(NH2)(NMe2) is taken as the singlet in every method. In ωB97M-V, Zr(NH2)(NMe2) is a mixture of spins (⟨S²⟩ is 0.56, against 0.00 for a pure singlet), and no energy is corrected for that. Its own record has more doubts.", "ωB97M-V": 3.83, "PBE0-D3(BJ)": 3.77, "r²SCAN-D4": 3.72, "B2GP-PLYP-D3(BJ)": 3.92, "CCSD(T)": 3.79}, {"member": "e⁻ + Zr(NMe2)2 → Zr(NMe2)⁻ + NMe2 (X = NMe2, dimethylamido)", "note": "The methods disagree on the spin of Zr(NMe2)2: the triplet is lower in r²SCAN-D4, by up to 0.03 eV. The relaxed Zr(NMe2)2 is taken as the singlet in every method. In ωB97M-V, Zr(NMe2)2 is a mixture of spins (⟨S²⟩ is 0.52, against 0.00 for a pure singlet), and no energy is corrected for that. Its own record has more doubts.", "ωB97M-V": 3.33, "PBE0-D3(BJ)": 3.3, "r²SCAN-D4": 3.25, "B2GP-PLYP-D3(BJ)": 3.53, "CCSD(T)": 3.42}, {"member": "e⁻ + Zr(NMe2)(OH) → Zr(NMe2)⁻ + OH (X = OH, hydroxo)", "note": "The methods disagree on the spin of Zr(NMe2)(OH): the triplet is lower in PBE0-D3(BJ) and r²SCAN-D4, by up to 0.05 eV. The relaxed Zr(NMe2)(OH) is taken as the singlet in every method. In ωB97M-V, Zr(NMe2)(OH) is a mixture of spins (⟨S²⟩ is 0.56, against 0.00 for a pure singlet), and no energy is corrected for that. Its own record has more doubts.", "ωB97M-V": 5.01, "PBE0-D3(BJ)": 4.88, "r²SCAN-D4": 4.91, "B2GP-PLYP-D3(BJ)": 5.11, "CCSD(T)": 4.99}], "agreement": {"margin": 0.05, "all methods": {"on_each_member's_sign": {"agree": 6, "disagree": 0}, "on_each_pair's_order": {"agree": 14, "disagree": 0, "too_close_to_tell": 1}}, "PBE0-D3(BJ) against ωB97M-V": {"on_each_member's_sign": {"agree": 6, "disagree": 0}, "on_each_pair's_order": {"agree": 14, "disagree": 0, "too_close_to_tell": 1}, "mean_difference": -0.00833, "mean_absolute_difference_as_percent_of_the_mean_size": 1.4, "mean_absolute_difference_in_changes_between_members_as_percent_of_their_mean_size": 8.3}, "r²SCAN-D4 against ωB97M-V": {"on_each_member's_sign": {"agree": 6, "disagree": 0}, "on_each_pair's_order": {"agree": 14, "disagree": 0, "too_close_to_tell": 1}, "mean_difference": -0.00167, "mean_absolute_difference_as_percent_of_the_mean_size": 2.5, "mean_absolute_difference_in_changes_between_members_as_percent_of_their_mean_size": 11.9}, "B2GP-PLYP-D3(BJ) against ωB97M-V": {"on_each_member's_sign": {"agree": 6, "disagree": 0}, "on_each_pair's_order": {"agree": 15, "disagree": 0}, "mean_difference": 0.172, "mean_absolute_difference_as_percent_of_the_mean_size": 3.8, "mean_absolute_difference_in_changes_between_members_as_percent_of_their_mean_size": 7.2}, "CCSD(T) against ωB97M-V": {"on_each_member's_sign": {"agree": 6, "disagree": 0}, "on_each_pair's_order": {"agree": 15, "disagree": 0}, "mean_difference": -0.0117, "mean_absolute_difference_as_percent_of_the_mean_size": 1.2, "mean_absolute_difference_in_changes_between_members_as_percent_of_their_mean_size": 6.4}}}]}